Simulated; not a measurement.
{"formula": "Sr(SeH)Br", "space_group": "C2/m", "property": "spin–orbit splittings at the band edges", "method": {"name": "r²SCAN with spin–orbit coupling", "program": "dft", "known_error": "In our tests on 11 semiconductors with no atom heavier than tellurium, r²SCAN's split-off energies were typically 5% under the measured ones (in Carrier and Wei, arXiv:cond-mat/0403409), while its gaps are usually too narrow, and its spin splittings have had only one test against measurement (Sakano et al., arXiv:1205.3005)."}, "notes": ["The bands, and so the gap, were made self-consistent with spin–orbit coupling, with no atom moved.", "The crystal has an inversion, which with time reversal keeps every level twofold, so no band's spins are split.", "Coordinates of k are in the reciprocal axes of the conventional cell.", "The remaining notes are on the crystal's structure and ground state.", "The gap in r²SCAN+rVV10 is typically 20 to 30% too narrow, by our tests."], "structure": {"cell": {"a": 12.453, "b": 4.657, "c": 8.247, "beta": 102.64}, "sites": [["Sr", "4i", 0.2307, 0, 0.2333], ["H", "4i", 0.485, 0, 0.641], ["Se", "4i", 0.3649, 0, 0.601], ["Br", "4i", 0.1268, 0, 0.8619]], "relaxed_in": "r²SCAN+rVV10", "starting_structure": "a calculated one, made by putting other elements into a structure from the Materials Project or the Crystallography Open Database and relaxing it with the learned potential PET-OMat"}, "values": {"r²SCAN_gap_without_the_coupling_eV": 3.83, "r²SCAN_gap_with_the_coupling_eV": 3.81, "valence_top_at": "zone-boundary point k = (1, 0, 0)", "conduction_bottom_at": "zone-boundary point k = (0.5, 0.5, −0.5)", "valence_spin_splitting_meV": 0, "valence_spin_splitting_coefficient_α_eV_Å": 0, "conduction_spin_splitting_meV": 0, "conduction_spin_splitting_coefficient_α_eV_Å": 0}, "ground_state": {"method": "r²SCAN+rVV10", "program": "dft", "energy_above_hull_meV_per_atom": 67, "magnetic_order": "none"}, "notes_on_the_results": {"notes": ["Without the coupling, neither edge is a threefold level that lies clear of the other bands, so no split-off energy is given."]}, "run_times": {"this_property": ["r²SCAN single point, 2 runs (8 atoms): 7 s (45 k-points) and 13 s (192 k-points) on 4 vCPUs (Intel Xeon).", "r²SCAN single point with band energies, 2 runs (8 atoms, 45 k-points): 19 s (bands at 62 k-points) and 26 s (bands at 100 k-points) on 4 vCPUs (Intel Xeon).", "r²SCAN+SOC single point with band energies (8 atoms, 45 k-points, with a search for the band edges over many further k-points): 21 s on 16 vCPUs (Intel Xeon).", "Together these used 9.9 vCPU-minutes."]}}